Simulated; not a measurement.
{"formula": "La2FeAuN", "space_group": "P4/mmm", "property": "orbital make-up of the electronic states", "method": {"name": "r²SCAN, with Löwdin's projections of the states", "program": "our DFT code", "known_error": "In our tests on 61 crystals, our DFT code and VASP agreed within 0.05 eV on a centre and 1 point on a share nine times in ten, but another choice of orbitals often changes a share by 10 to 60% of itself, and typically moves a centre by 0.1 eV, or by 0.3 for an early metal's d and 0.7 for a metal's p."}, "notes": ["Our DFT code projects the states on free atoms' orbitals, made orthogonal by Löwdin's method, and our own script averages over energy, so counts and shares are approximate.", "A shell's centre is the mean energy of the middle 80% of its filled states, over all its element's atoms, and its marks are the means around their 10% and 90% points. Its count includes its share of the bonds, so a formally empty shell has one too.", "What a shell has below the lowest energy that is counted, as in the 2s bands of N, O and F, is left out, so its count can be short.", "Energies are from the Fermi level, and states are counted down to −12 eV. A shell may have gaps between its marks, so its centre is a mean and needn't be a level. Weight in a distant band can pull a mark far out, and the centre too.", "Densities of states are of both spins, and are converged to about 5%, except beside narrow peaks and in dips. Those at the Fermi level are averaged over about 0.1 eV, so beside a steep edge they take in its tail.", "The rest of the states lies in shells that aren't named, such as most elements' outer s, or in no orbital, as between the atoms. Most metals' empty p shells aren't projected on, so their neighbours' counts and shares take in part of that weight.", "The d shell of La is wide enough to take in part of the neighbours' states, so its weight in the filled states and at the Fermi level can be too high.", "The f shell of La is empty in the free atom, so its count is mixed in from other states, and its weight in the filled states and at the Fermi level depends much on the projection.", "These states are calculated without spin–orbit coupling, which would split Au 5d.", "The remaining notes are on the crystal's structure and ground state.", "r²SCAN can give a metal moments that are too large, or that the real one lacks, and can choose the wrong order.", "r²SCAN puts the magnetic metals Cr, Fe and Co too low in energy beside many of their compounds, so this crystal's energy above the hull may be too high."], "values": {"filled_shells": {"La 5d": {"electrons_per_atom": 2.1, "centre_eV": -2.42, "lower_mark_eV": -5.2, "upper_mark_eV": -0.2}, "La 4f": {"electrons_per_atom": 0.2, "centre_eV": -2.27, "lower_mark_eV": -5.0, "upper_mark_eV": -0.2}, "Fe 3d": {"electrons_per_atom": 6.5, "centre_eV": -2.7, "lower_mark_eV": -5.2, "upper_mark_eV": -0.9}, "Au 5d": {"electrons_per_atom": 9.5, "centre_eV": -4.9, "lower_mark_eV": -5.2, "upper_mark_eV": -4.4}, "N 2p": {"electrons_per_atom": 4.1, "centre_eV": -4.27, "lower_mark_eV": -6.2, "upper_mark_eV": -2.2}}, "states_at_the_fermi_level_per_eV_per_atom": 0.54, "mean_states_per_eV_per_atom_in_ranges_from_the_fermi_level": {"−1.5 to 0 eV": 0.52, "−0.3 to 0 eV": 0.69, "0 to 0.3 eV": 0.56, "0 to 1.5 eV": 0.86}, "shares_at_the_fermi_level_percent": {"La 5d": 52, "Fe 3d": 16, "La 4f": 7, "Au 5d": 3, "N 2p": 2, "the rest": 21}, "states_at_the_fermi_level_per_eV_per_atom_of_its_element": {"La 5d": 0.71, "La 4f": 0.09, "Fe 3d": 0.43, "Au 5d": 0.095, "N 2p": 0.044}}, "structure": {"cell": {"a": 5.321, "c": 3.695}, "sites": [["La", "2e", 0, 0.5, 0.5], ["Fe", "1a", 0, 0, 0], ["Au", "1c", 0.5, 0.5, 0], ["N", "1b", 0, 0, 0.5]], "relaxed_in": "r²SCAN", "starting_structure": "a calculated one from the Alexandria database"}, "ground_state": {"method": "r²SCAN", "program": "our DFT code", "energy_above_hull_meV_per_atom": 93, "magnetic_order": "antiferromagnetic"}, "notes_on_the_results": {"notes": ["Within 1.5 eV of the Fermi level the density of states, per eV and atom and averaged over about 0.1 eV, is highest (1.47) at +1.40 eV. Within 1.5 eV of the Fermi level it is lowest (0.15) at −1.45 eV."]}, "run_times": {"this_property": ["Our DFT code, r²SCAN single point with density of states (20 atoms, 175 k-points, 1,300-point k-mesh for the density of states, spin-polarised): 7.7 min on 16 vCPUs (AMD EPYC)."]}}